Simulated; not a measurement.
{"formula": "NaVCl2F4", "space_group": "C2/m", "property": "effective masses", "method": {"name": "r²SCAN without spin–orbit coupling or phonons, as the bare bands' conductivity masses, averaged over each edge's carriers at 300 K", "program": "The DFT code and BoltzTraP2 26.3.1"}, "notes": ["A carrier's mass is the harmonic mean over directions.", "The distance to the next band is the least at one k-point, among the states within 0.1 eV of the edge.", "Coordinates of k are in the reciprocal axes of the conventional cell.", "The remaining notes are on the crystal's structure and ground state.", "The gap of a halide in r²SCAN is typically 25 to 35% too narrow, by our tests."], "caution": "Some of these results are doubtful; see the notes after them.", "structure": {"cell": {"a": 11.621, "b": 5.693, "c": 5.69, "beta": 118.11}, "sites": [["Na", "2a", 0, 0, 0], ["V", "2d", 0, 0.5, 0.5], ["Cl", "4i", 0.2809, 0, 0.3002], ["F", "8j", 0.0033, 0.2782, 0.725]], "relaxed_in": "r²SCAN", "starting_structure": "a calculated one, made by putting other elements into a structure from the Materials Project or the Crystallography Open Database and relaxing it with the learned potential PET-OMat"}, "values": {"electron_mass_mₑ": 5.9, "electron_masses_by_direction_mₑ": {"at 4° from the normal to the bc plane": 2.9, "along b": 12, "at 4° from c": 13}, "electron_density_of_states_mass_mₑ": 14, "effective_density_of_conduction_states_at_300_K_per_cm3": 1.3e+21, "conduction_bottom_at": "zone-boundary point k = (0.5, 0.5, −0.5)", "distance_to_the_next_conduction_band_eV": 0.0, "hole_mass_mₑ": 5.5, "hole_masses_by_direction_mₑ": {"along b": 4.2, "at 6° from c": 4.2, "at 6° from the normal to the bc plane": 14}, "hole_density_of_states_mass_mₑ": 11, "effective_density_of_valence_states_at_300_K_per_cm3": 9.2e+20, "valence_top_at": "zone-boundary point k = (0.5, 0.5, −0.5)", "distance_to_the_next_valence_band_eV": 0.0}, "ground_state": {"method": "r²SCAN", "program": "dft", "energy_above_hull_meV_per_atom": 31, "magnetic_order": "none"}, "notes_on_the_results": {"on_the_method": {"known_error": "We have no test on bands as narrow as its electrons' and holes', whose masses depend strongly on the functional, and whose real carriers often hop as small polarons."}}, "run_times": {"this_property": ["r²SCAN single point with band energies (8 atoms, 60 k-points, bands at 88 k-points): 15 s on 4 vCPUs (Intel Xeon).", "r²SCAN single point with band energies, 4 runs (8 atoms, 60 k-points): from 8 s (bands at 264 k-points) to 12 s (bands at 320 k-points) on 16 vCPUs (Intel Xeon), summing to 37 s.", "BoltzTraP2, band interpolation and Boltzmann transport (8 atoms, 7 bands, 605 irreducible k-points): 8 s on 4 vCPUs (AMD EPYC).", "Together these used 11 vCPU-minutes."]}}